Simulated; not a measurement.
{"formula": "LaPd7Zn5", "space_group": "Imm2", "property": "relaxed structure and formation energy", "method": {"name": "r²SCAN", "program": "dft", "known_error": "On alloys and other crystals with few anions or none in our tests, it missed measured formation enthalpies by 0.05 eV per atom and volumes by 1.5% on average. Its competing phases and elements may have used any of our builds. Put on one zero, their energies agreed within 0.13 meV per atom in nine of ten, but about one magnetic run in fifty ended in another state."}, "notes": ["A learned potential took the relaxation's first steps, and DFT finished it. No distortion of lower symmetry was looked for, except any that an order of spins or orbitals brings, so the crystal may be unstable against one.", "The hull is built from a list of measured and predicted phases of these elements, in the same method. Most of those were relaxed by a learned potential and then loosely by DFT, which in a few left the potential's cell as it was.", "In our tests the cohesive energies of 22 transition metals missed by 0.4 eV per atom on average, and a compound carries its elements' errors in proportion.", "The states at the Fermi level are averaged over about 0.1 eV.", "A label such as Pd1 counts that element's sites, in the structure's order.", "The formation energy is relative to double hcp La, fcc Pd (ferromagnetic in r²SCAN, unlike the real metal; the moments lower that metal by about 10 meV per Pd atom) and hcp Zn.", "Our list of phases has no other structure of this formula, so none was compared."], "values": {"formation_energy_eV_per_atom": -0.589, "energy_above_hull_meV_per_atom": 80, "cohesive_energy_eV_per_atom": 3.66, "band_gap_eV": 0.0, "states_at_fermi_level_per_eV_per_atom": 0.31, "unenhanced_sommerfeld_coefficient_mJ_per_K2_per_mol_of_atoms": 0.73, "density_g_per_cm3": 9.84, "volume_Å3_per_atom": 15.72, "magnetic_order": "none", "dimensions_of_bonding": 3, "is_polar": true, "nearest_neighbours_Å": {"Pd–Zn": 2.55, "Zn–Zn": 2.6, "La–Pd": 2.97}, "neighbours": {"La": "10 Pd at 2.97 to 3.27 Å and 10 Zn (4 at 3.34, 2 at 3.37 and 4 at 3.43 Å)", "Pd1": "4 Zn at 2.71 Å, 9 Pd (5 at 2.75 to 2.85 and 4 at 3.28 Å) and 1 La at 2.97 Å", "Pd2": "6 Zn (4 at 2.69 and 2 at 2.80 Å), 7 Pd (1 at 2.75, 2 at 2.92 and 4 at 3.27 Å) and 1 La at 3.06 Å", "Pd3": "4 Zn at 2.56 Å, 6 Pd (2 at 2.79, 2 at 2.80 and 2 at 2.83 Å) and 2 La at 3.27 Å [distorted icosahedron]", "Pd4": "5 Zn (2 at 2.55, 2 at 2.61 and 1 at 2.73 Å), 5 Pd at 2.79 to 2.92 Å and 2 La at 3.24 Å [distorted icosahedron]", "Pd5": "5 Zn (2 at 2.67, 1 at 2.70 and 2 at 2.72 Å), 8 Pd (4 at 2.76 to 2.88 and 4 at 3.27 to 3.28 Å) and 1 La at 3.04 Å", "Zn1": "4 Zn at 2.60 Å, 6 Pd (2 at 2.70, 2 at 2.73 and 2 at 2.80 Å) and 2 La at 3.37 Å [distorted icosahedron]", "Zn2": "7 Pd at 2.55 to 2.72 Å, 3 Zn (2 at 2.60 and 1 at 2.67 Å) and 2 La at 3.34 and 3.43 Å [icosahedron]"}, "lowest_mixture_of_other_formulas": [{"formula": "PdZn", "space_group": "P4/mmm", "share_of_atoms": 0.692, "formation_energy_eV_per_atom": -0.596, "structure_is_from": "the Materials Project"}, {"formula": "La6Pd13Zn4", "space_group": "Im-3m", "share_of_atoms": 0.177, "formation_energy_eV_per_atom": -0.825, "structure_is_from": "the Materials Project"}, {"formula": "La4Pd12Zn", "space_group": "Im-3m", "share_of_atoms": 0.131, "formation_energy_eV_per_atom": -0.84, "structure_is_by_analogy": true}], "energy_above_that_mixture_meV_per_atom": 80}, "structure": {"cell": {"a": 5.265, "b": 8.841, "c": 8.784}, "sites": [["La", "2a", 0, 0, 0], ["Pd", "2a", 0, 0, 0.3384], ["Pd", "2a", 0, 0, 0.6518], ["Pd", "2b", 0, 0.5, 0.7201], ["Pd", "4d", 0, 0.2867, 0.4866], ["Pd", "4d", 0, 0.3437, 0.9973], ["Zn", "2b", 0, 0.5, 0.2613], ["Zn", "8e", 0.2466, 0.2513, 0.7423]], "relaxed_in": "r²SCAN", "before_relaxation": {"source": "a calculated one from the Alexandria database", "space_group": "Imm2", "cell": {"a": 5.316, "b": 8.923, "c": 8.877}, "sites": [["La", "2a", 0, 0, 0], ["Pd", "2a", 0, 0, 0.3384], ["Pd", "2a", 0, 0, 0.6512], ["Pd", "2b", 0, 0.5, 0.7191], ["Pd", "4d", 0, 0.288, 0.4864], ["Pd", "4d", 0, 0.3434, 0.9967], ["Zn", "2b", 0, 0.5, 0.2624], ["Zn", "8e", 0.2467, 0.2515, 0.7419]]}}, "notes_on_the_results": {"notes": ["No lower state came from starting with parallel spins."]}, "run_times": {"relaxation_and_ground_state": ["The learned potential PET-MAD, first guess at the structure, which DFT may not use (13 atoms): 17 s on 4 vCPUs (AMD EPYC).", "r²SCAN single point, 4 runs (13 atoms): from 24 s (160 k-points, light settings) to 47 s (45 k-points, spin-polarised) on 4 vCPUs (Intel Xeon), summing to 2.6 min.", "r²SCAN single point (13 atoms, 500 k-points): 35 s on 16 vCPUs (Intel Xeon).", "r²SCAN relaxation, 2 runs (13 atoms): 18 s (180 k-points, 5 steps) and 28 s (500 k-points, 4 steps) on 16 vCPUs (Intel Xeon).", "r²SCAN single point with band energies (13 atoms, 256 k-points, bands at 228 k-points): 42 s on 16 vCPUs (Intel Xeon).", "Together these used 44 vCPU-minutes."]}}